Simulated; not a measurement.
{"property": "core-level binding energies and their shifts (XPS)", "surface": "bare 4H-SiC(11-20)", "species": "SiMe3Cl (chlorotrimethylsilane), after a reaction on the surface. It is split into C2H6ClSi (bonded to the surface's C and Si) and CH3 (bonded to the surface's Si). Within the adsorbate 1 Si–C bond opened.", "structure_from": "r²SCAN+rVV10 in our DFT code relaxed it, after a search with a learned potential. That search was for the whole adsorbate and met this product on the way, so other products may lie lower, and the barrier to it wasn't calculated. In that functional it lies at -3.15 eV from the clean slab and the free adsorbate.", "series": ["Core levels of the products of the adsorption of SiMe3Cl on the bare nonpolar faces of hexagonal semiconductors, changing the compound"], "slab": "The slab was cut from the bulk crystal, with 7 atomic layers and a bare, relaxed back. The lowest 3 are held. The best arrangements from annealing with the learned potential PET-MAD-S were at most 0.01 eV lower in DFT. Here its cell has 57 Si, 59 C, 9 H and Cl in all, on 1.07 nm², which makes 0.93 of the added species per nm².", "definition": "A binding energy is the energy that takes one electron out of that atom's core shell, with the other electrons relaxed and the nuclei held, as in the main line of an X-ray photoelectron spectrum (XPS). It counts from the clean face's vacuum level, with the substrate's own lines held where they are on the clean face, as spectra are aligned in practice. A measured spectrum counts from the sample's Fermi level, and so lies several eV lower, so it's the distances between the lines here, the substrate's included, that compare with one. A shift is this line less the other, so that a positive one is a higher binding energy. Its initial-state part is the change in the depth of the shell's Kohn–Sham level without a hole, and its final-state part is the rest, which is negative where the hole is better screened. Satellites, multiplets and vibrations are left out.", "method": "Plane-wave PAW DFT in VASP 6.6.1, in r²SCAN, HSE06 and PBEsol, all on that one structure, with a cutoff of 450 eV, real-space projectors, Gaussian smearing of 0.05 eV, a shifted 2×2 mesh, and the Coulomb kernel cut off across the vacuum. The PAW files are Si_GW, C, H and Cl_GW. Each energy is the difference of two self-consistent total energies, with and without the hole (ΔSCF). The hole is spherical and has no spin, and the rest of the core is frozen. The runs have no spin. The electron leaves the slab. Our own classical correction turns the thin slab, with a hole in every cell, into a thick solid with one hole. It treats the hole as a charge in a layered dielectric (after Komsa and Pasquarello, Phys. Rev. Lett. 110, 095505, 2013), whose permittivity is the slab's own answer to a field in r²SCAN. With a hole the bands' fillings are held, with few or no empty bands, so VASP's warnings of too few bands and of their order are expected. The energy is minimised until a step gains under 3 meV, or for at most 16 steps (twice, if those still gain over 30), in PBEsol from the ground state's orbitals, and then in each other functional from the last one's. That aims at the state which grows out of the ground state, though where the hole pulls an empty level down, electrons can drift into it. HSE06 took one point of that mesh, plus r²SCAN's change from there to the whole mesh. Charges are Bader's, from critic2, and count the hole's own. They're only a rough guide to a shift, since a hole makes its atom's basin swell, and the border between two atoms of one element moves easily. So a species' gain of Bader electrons overstates what the hole draws from the slab, most of all where its atom is bonded to the surface. A bond here is a distance within about 0.4 Å of the sum of two covalent radii. For H that is 0.3 Å, so a line's fragment may be named without an H that bridges to the surface.", "scale": "The calculation gives only differences, so each functional is made to match one measured line of each element, which no shift depends on: Si 2p3/2 at 107.1 eV in SiH4 gas (our estimate from the 107.3 eV that Ozaki et al., 2016 give for Si 2p, which we take for the doublet's centre); Cl 2p3/2 at 207.39 eV in HCl gas (as given by Beach, 1985); C 1s at 290.84 eV in CH4 gas (as given by Wang and Chong, 2025).", "known_errors": "Our lab check was on bare and ended faces of Si, Ge, diamond and SiC, small organic molecules on Si and Ge, and bare III–V faces. r²SCAN missed 31 measured shifts between two lines of one element in one sample by 0.12 eV on average, or 25% of their mean size (HSE06 by 0.12 eV and PBEsol by 0.14 eV), and by 0.6 at most, and had the right sign in 24 of the 25 of 0.2 eV or more. It missed 6 distances between lines of unlike elements by 0.17 eV on average, or 0.06% (HSE06 by 0.16 eV and PBEsol by 0.24 eV), and by 0.3 at most. In a change of those from one species or surface to another it missed by 0.23 eV, or 25% of the changes' mean size. That met our own marks. It had no case like this one, with such a species on this sort of substrate, so these values' errors may be larger. On the molecules by which we chose the PAW files, r²SCAN's shifts differed on average from those of all-electron PySCF, whose whole core relaxes, by 0.18 eV for Si (7%; 6 molecules; 0.11 eV in the final-state part alone), 0.09 eV for Cl (3%; 7 molecules; 0.03 eV in the final-state part alone) and 0.05 eV for C (1%; 10 molecules; 0.03 eV in the final-state part alone). In tests on a few insulators and semiconductors, a line moved by 0.03 eV on average and 0.16 at most with the holes twice as far apart, at the same coverage (21 holes, in PBEsol); by 0.03 eV on average and 0.10 at most with a thicker slab (9 holes, in PBEsol); by 0.01 eV on average and 0.08 at most with a finer k-mesh (15 holes, in PBEsol); by 0.03 eV on average and 0.13 at most with a cutoff of 600 eV and exact projectors (9 holes, in r²SCAN). Between our thin slabs of one compound, the distance of the substrate's own lines from each other varies by up to about 0.4 eV (0.7 in SrTiO₃). No shift of a surface species from a free molecule was checked against measurements, and such a one also has the error of the face's vacuum level. The lines are for this coverage, and include the field of the species in the other cells. In three PBEsol tests outside metals, a quarter of the coverage moved a line by 0.14 to 0.37 eV, or 14 to 27% of the species' change to the vacuum level. A line also depends on its structure: bonds 0.02 Å shorter moved one molecule's Hf 4f by 0.22 eV.", "substrate": {"about": "Its own lines are of a hole on one atom near the clean slab's middle, which is only 5 Å under its outermost atoms, moved by their initial-state shifts to the mean of that element's atoms there.", "binding_energy_eV": {"Si 2p3/2": {"r²SCAN": 105.53, "HSE06": 105.56, "PBEsol": 105.57}, "C 1s": {"r²SCAN": 287.81, "HSE06": 287.9, "PBEsol": 288.1}}, "standard_deviation_of_those_atoms'_levels_in_r²SCAN_eV": {"Si": 0.1, "C": 0.08}, "electronic_permittivity_in_the_slab's_middle_in_r²SCAN": 7.3, "change_of_the_vacuum_level_from_the_clean_face's_in_r²SCAN_eV": -1.02}, "lines": [{"line": "Si 2p3/2", "atom": "Si1", "which_is": "Si in C2H6ClSi, bonded to 2 C and Cl, and to C of the surface", "atoms_like_it_with_itself": 1, "bond_lengths_ang": {"C": [1.86, 1.86], "Cl": [2.2], "surface C": [1.86]}, "height_over_the_clean_face's_outermost_heavy_atom_ang": 1.8, "binding_energy_eV": {"r²SCAN": 107.06, "HSE06": 107.13, "PBEsol": 106.98}, "shifts": [{"from": "the substrate's own line", "eV": {"r²SCAN": 1.53, "HSE06": 1.57, "PBEsol": 1.42}, "initial-state_part_in_r²SCAN_eV": 0.99, "final-state_part_in_r²SCAN_eV": 0.54}, {"from": "free SiMe3Cl's Si bonded to 3 C and Cl", "eV": {"r²SCAN": 0.15, "HSE06": 0.18, "PBEsol": 0.09}, "initial-state_part_in_r²SCAN_eV": 1.91, "final-state_part_in_r²SCAN_eV": -1.76}], "in_r²SCAN": {"bader_charge_without_and_with_the_hole_e": [2.74, 1.68], "species'_gain_of_bader_electrons_with_the_hole": 0.76, "correction_for_the_hole's_images_already_included_eV": 3.23}}, {"line": "Cl 2p3/2", "atom": "Cl2", "which_is": "Cl in C2H6ClSi, bonded to Si, and to Si of the surface", "atoms_like_it_with_itself": 1, "bond_lengths_ang": {"Si": [2.2], "surface Si": [2.29]}, "height_over_the_clean_face's_outermost_heavy_atom_ang": 1.8, "binding_energy_eV": {"r²SCAN": 205.86, "HSE06": 205.83, "PBEsol": 205.79}, "shifts": [{"from": "free SiMe3Cl's Cl bonded to Si", "eV": {"r²SCAN": 0.54, "HSE06": 0.53, "PBEsol": 0.47}, "initial-state_part_in_r²SCAN_eV": 2.53, "final-state_part_in_r²SCAN_eV": -1.99}], "in_r²SCAN": {"bader_charge_without_and_with_the_hole_e": [-0.78, -0.08], "species'_gain_of_bader_electrons_with_the_hole": 0.24, "correction_for_the_hole's_images_already_included_eV": 3.18}}, {"line": "C 1s", "atom": "C3", "which_is": "C in CH3, bonded to 3 H, and to Si of the surface", "atoms_like_it_with_itself": 1, "bond_lengths_ang": {"H": [1.09, 1.09, 1.1], "surface Si": [1.88]}, "height_over_the_clean_face's_outermost_heavy_atom_ang": 1.7, "binding_energy_eV": {"r²SCAN": 288.79, "HSE06": 288.79, "PBEsol": 288.85}, "shifts": [{"from": "the substrate's own line", "eV": {"r²SCAN": 0.99, "HSE06": 0.89, "PBEsol": 0.75}, "initial-state_part_in_r²SCAN_eV": -0.22, "final-state_part_in_r²SCAN_eV": 1.21}, {"from": "free SiMe3Cl's C bonded to 3 H and Si", "eV": {"r²SCAN": -1.35, "HSE06": -1.38, "PBEsol": -1.34}, "initial-state_part_in_r²SCAN_eV": 0.44, "final-state_part_in_r²SCAN_eV": -1.79}], "in_r²SCAN": {"bader_charge_without_and_with_the_hole_e": [-0.73, -1.46], "species'_gain_of_bader_electrons_with_the_hole": 0.24, "correction_for_the_hole's_images_already_included_eV": 3.18}}, {"line": "C 1s", "atom": "C4", "which_is": "C in C2H6ClSi, bonded to 3 H and Si", "atoms_like_it_with_itself": 2, "bond_lengths_ang": {"H": [1.09, 1.09, 1.09], "Si": [1.86]}, "height_over_the_clean_face's_outermost_heavy_atom_ang": 3.1, "binding_energy_eV": {"r²SCAN": 289.96, "HSE06": 289.98, "PBEsol": 289.97}, "shifts": [{"from": "the substrate's own line", "eV": {"r²SCAN": 2.15, "HSE06": 2.09, "PBEsol": 1.87}, "initial-state_part_in_r²SCAN_eV": 0.61, "final-state_part_in_r²SCAN_eV": 1.54}, {"from": "free SiMe3Cl's C bonded to 3 H and Si", "eV": {"r²SCAN": -0.19, "HSE06": -0.19, "PBEsol": -0.23}, "initial-state_part_in_r²SCAN_eV": 1.27, "final-state_part_in_r²SCAN_eV": -1.46}], "in_r²SCAN": {"bader_charge_without_and_with_the_hole_e": [-0.78, -1.44], "species'_gain_of_bader_electrons_with_the_hole": 0.21, "range_of_the_like_atoms'_initial-state_shifts_from_this_one_eV": [0.0, 0.05], "correction_for_the_hole's_images_already_included_eV": 3.49}}, {"line": "Si 2p3/2", "atom": "Si5", "which_is": "surface Si bonded to 3 C, and to C of the species", "atoms_like_it_with_itself": 1, "bond_lengths_ang": {"C": [1.83, 1.91, 1.93], "species C": [1.88]}, "height_over_the_clean_face's_outermost_heavy_atom_ang": 0.1, "binding_energy_eV": {"r²SCAN": 105.4, "HSE06": 105.41, "PBEsol": 105.43}, "shifts": [{"from": "the substrate's own line", "eV": {"r²SCAN": -0.14, "HSE06": -0.15, "PBEsol": -0.14}, "initial-state_part_in_r²SCAN_eV": -0.37, "final-state_part_in_r²SCAN_eV": 0.23}], "in_r²SCAN": {"bader_charge_without_and_with_the_hole_e": [2.76, 1.74], "correction_for_the_hole's_images_already_included_eV": 2.98}}, {"line": "C 1s", "atom": "C6", "which_is": "surface C bonded to 3 Si, and to Si of the species", "atoms_like_it_with_itself": 1, "bond_lengths_ang": {"Si": [1.84, 1.93, 1.95], "species Si": [1.86]}, "height_over_the_clean_face's_outermost_heavy_atom_ang": 0.1, "binding_energy_eV": {"r²SCAN": 288.66, "HSE06": 288.76, "PBEsol": 288.88}, "shifts": [{"from": "the substrate's own line", "eV": {"r²SCAN": 0.85, "HSE06": 0.87, "PBEsol": 0.78}, "initial-state_part_in_r²SCAN_eV": 0.75, "final-state_part_in_r²SCAN_eV": 0.1}], "in_r²SCAN": {"bader_charge_without_and_with_the_hole_e": [-2.72, -2.37], "correction_for_the_hole's_images_already_included_eV": 3.0}}, {"line": "Si 2p3/2", "atom": "Si7", "which_is": "surface Si bonded to 3 C, and to Cl of the species", "atoms_like_it_with_itself": 1, "bond_lengths_ang": {"C": [1.76, 1.8, 1.88], "species Cl": [2.29]}, "height_over_the_clean_face's_outermost_heavy_atom_ang": -0.1, "binding_energy_eV": {"r²SCAN": 105.85, "HSE06": 105.93, "PBEsol": 105.84}, "shifts": [{"from": "the substrate's own line", "eV": {"r²SCAN": 0.32, "HSE06": 0.37, "PBEsol": 0.28}, "initial-state_part_in_r²SCAN_eV": 0.19, "final-state_part_in_r²SCAN_eV": 0.13}], "in_r²SCAN": {"bader_charge_without_and_with_the_hole_e": [2.75, 1.94], "correction_for_the_hole's_images_already_included_eV": 2.92}}], "agreement_of_the_functionals": {"shifts_whose_sign_they_agree_on": 9, "shifts_whose_sign_they_disagree_on": 0, "other_shifts_within_0.1_eV_of_zero_in_one_or_more": 1, "their_mean_span": "0.11 eV, or 13% of the shifts' mean size"}, "clean_face's_top_atoms'_binding_energies_in_r²SCAN_eV": ["C bonded to 3 Si, 0.0 Å deep: 287.25", "Si bonded to 3 C, 0.3 Å deep: 105.29", "Si bonded to 4 C, 1.5 Å deep: 105.42", "C bonded to 4 Si, 1.5 Å deep: 287.97"], "structure": {"about": "In Å, with z along the outward normal. The atoms with lines are numbered, and the rest of the species and the slab's nearest atoms follow.", "cell_ang": [[10.652, 0.0, 0.0], [0.0, 10.068, 0.0], [0.0, 0.0, 24.0]], "atoms": ["Si1 0.00 0.00 0.00", "Cl2 -0.43 -2.16 0.00", "C3 1.29 2.94 -0.13", "C4 1.35 -0.05 1.28", "Si5 0.47 2.42 -1.74", "C6 0.50 0.49 -1.72", "Si7 0.60 -2.79 -1.94", "C -1.58 0.71 0.67", "H -1.75 1.72 0.27", "H -2.45 0.10 0.42", "H -1.53 0.77 1.76", "H 0.60 2.76 0.70", "H 2.23 2.42 0.05", "H 1.48 4.01 -0.16", "H 2.24 -0.57 0.91", "H 1.64 0.95 1.62", "H 0.98 -0.61 2.14", "C 0.48 -4.54 -1.85", "C 2.22 -2.00 -1.92", "C -1.24 3.03 -1.90", "Si 2.14 -0.28 -2.09", "C -0.41 -2.04 -3.34", "C 1.37 2.97 -3.33", "Si -0.41 -0.16 -3.32", "Si -3.29 -0.25 -2.11", "C 4.08 3.05 -1.91", "Si -1.11 4.77 -2.07", "Si 1.36 -5.20 -3.31", "Si 3.15 -2.67 -3.35", "Si 0.50 -2.69 -4.90", "Si -2.16 2.39 -3.32", "Si -2.16 -2.67 -3.34", "Si 3.13 2.39 -3.34", "C -2.15 0.50 -3.35", "C 3.16 0.50 -3.38", "Si 0.48 2.36 -4.88", "C 0.49 0.47 -4.87", "C -3.12 -1.98 -1.92", "C -4.86 0.51 -1.81", "C 3.13 5.52 -3.38", "Si 4.23 4.79 -2.10"]}, "run_times": ["the ground state of a slab in VASP, in PBEsol and then r²SCAN, with its answer to a field (126 atoms): 916 s on 16 vCPUs (AMD EPYC).", "the ground state of a slab in VASP, in PBEsol and then r²SCAN and then HSE06 (126 atoms): 1,135 s on 16 vCPUs (AMD EPYC).", "a core hole of a slab in VASP, in PBEsol and then r²SCAN, 7 runs (126 atoms): 267 to 458 s each on 16 vCPUs (AMD EPYC, Intel Xeon).", "a core hole of a slab in VASP, in PBEsol and then r²SCAN and then HSE06, 7 runs (126 atoms): 614 to 975 s each on 16 vCPUs (AMD EPYC, Intel Xeon)."]}